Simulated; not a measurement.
{"formula": "Mn2RuSi", "space_group": "Pmm2", "property": "magnetic ground state among collinear orders", "method": {"name": "r²SCAN", "program": "dft", "known_error": "On metals of V to Ni other than oxides and halides in our tests, it told rightly whether a magnet has a net moment or is an antiferromagnet in 82 of 96, made strong magnets' net moments 14% too large on average, and gave moments to 13 of 22 that have no magnetic order. Its competing phases and elements may have used any of our builds. Put on one zero, their energies agreed within 0.13 meV per atom in nine of ten, but about one magnetic run in fifty ended in another state."}, "notes": ["The moments are spins alone, and a site's is that within a sphere whose radius is about 0.4 of its atom's shortest bond.", "A label such as Mn2 counts that element's sites, in the structure's order.", "Plain r²SCAN's moments in the antiferromagnetic metals that we tested were about right where the measured ones are large, but 1 to 2 μB too high where those are about 2 μB or less. Plain r²SCAN also gives moments, small or large, to many metals that have no magnetic order.", "r²SCAN's large moments on Mn made several metals' volumes over 5% too large in our tests."], "caution": "Some of these results are doubtful; see the notes after them.", "values": {"magnetic_order": "antiferromagnetic", "kind_of_order_is_decided_in_this_method": true, "net_moment_μB_per_formula_unit": 0.0, "site_moments_μB": {"Mn2": [3.36, -3.36], "Mn1": [3.05, -3.05], "Ru": [0.16, -0.16], "Si": [0.08, -0.08]}, "list_of_orders": [{"order": "spins opposed in all of the Mn1–Mn2 pairs at 2.54 Å, none of the Mn2–Mn2 pairs at 3.04 Å, none of the Mn1–Mn1 pairs at 3.04 Å and none of the Mn2–Mn2 pairs at 4.13 Å", "energy_meV_per_magnetic_atom": -229}, {"order": "spins opposed in all of the Mn1–Mn2 pairs at 2.54 Å, none of the Mn2–Mn2 pairs at 3.04 Å, none of the Mn1–Mn1 pairs at 3.04 Å and all of the Mn2–Mn2 pairs at 4.13 Å", "energy_meV_per_magnetic_atom": -220}, {"order": "the ground state's order (spins opposed in half of the Mn1–Mn2 pairs at 2.54 Å, none of the Mn2–Mn2 pairs at 3.04 Å, none of the Mn1–Mn1 pairs at 3.04 Å and none of the Mn2–Mn2 pairs at 4.13 Å)", "energy_meV_per_magnetic_atom": -197}, {"order": "parallel spins", "energy_meV_per_magnetic_atom": 0}]}, "structure": {"cell": {"a": 3.035, "b": 4.132, "c": 4.076}, "sites": [["Mn", "1a", 0, 0, 0], ["Mn", "1c", 0.5, 0, 0.487], ["Ru", "1b", 0, 0.5, 0.4416], ["Si", "1d", 0.5, 0.5, 0.9376]], "relaxed_in": "r²SCAN", "starting_structure": "a calculated one from the Alexandria database"}, "ground_state": {"method": "r²SCAN", "program": "dft", "energy_above_hull_meV_per_atom": 77}, "notes_on_the_results": {"notes": ["By their coarse meshes of k-points, the list's energies can be several meV off.", "The crystal's relaxation began in space group Pmmm with 4 atoms in the primitive cell, and didn't keep that symmetry.", "Another structure of this formula, one from the Materials Project in space group F-43m, lies 19 meV per atom below the crystal.", "Spins are opposed in all of the Mn1–Mn2 pairs at 2.50 Å and in none at 2.58 Å. The spins form (001) layers 2.1 Å apart, two up and two down.", "This is the lowest state found from 23 collinear starts. The list's distances and energies, per Mn, are from rougher runs with fewer k-points, on one structure from earlier in the search, far from the final one. With the two compared states relaxed and with the full k-points, this state lies 48 meV per Mn below the state that parallel spins led to. The order that is lowest in the list ends 12.0 meV per Mn above this one. Some spins of a parallel start turned over by themselves, so there is no relaxed parallel state to compare with. The list leaves out further states, from −124 up."]}}